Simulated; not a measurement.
{"property": "binding energies and charge levels of a defect pair", "host": "silicon", "formula": "Si", "space_group": "Fd-3m", "defect": "Se on a site of Si next to an interstitial Cl", "symbol": "Se_Si–Cl_i", "method": "The defects' values and the gaps are calculated by DFT, and not measured. The main ones are the hybrid HSE06's, with r²SCAN's beside them where those were obtained. The program is the DFT code, a plane-wave PAW code, at 420 eV, with one mean-value k-point in each supercell. In every functional the cell is held at r²SCAN's lattice, and the host's sites and the distances between them are r²SCAN's. At each charge r²SCAN relaxed many starts in the small cell (sites, bonds made or broken, spins and random moves), and the best of those in the main cell. HSE06 then relaxed the best few at the charges that might be stable, with further starts where a carrier might settle on one atom. In the main cell the lowest states' energies add r²SCAN's change from that k-point to a 2×2×2 mesh. Charged cells have Kumagai and Oba's correction (Phys. Rev. B 89, 195205), by our own code, with the static permittivity. Band edges are the perfect crystal's in the same functional, a hybrid's from a coarse mesh plus r²SCAN's change to a fine one, and they aren't shifted to the measured gap. As a check of the size, r²SCAN's lowest structures were relaxed again in the large cell. There is no spin–orbit coupling, dispersion term or vibrational energy. Each run's spin is collinear and fixed. Open shells with no net spin were tried only on dangling bonds in a covalent crystal, or where some moments had turned over by themselves. Holes on separate anions were mostly tried only with parallel spins, so their net spin is undecided.", "known_error": "Against 60 measured levels of pairs, most of them in Si and none a deep one in an oxide, this method's HSE06 missed by 0.09 eV on average and by at most 0.42, so close levels or spins may be in the wrong order, and 14 of the 60 came out metastable or at or beyond a band's edge. Against 18 measured binding energies HSE06 missed by 0.21 eV on average and by at most 0.74, nearly always binding too strongly. Other functionals' values weren't checked against measurements. Levels in wide-gap oxides and nitrides are probably less sure, since they move with the share of exact exchange. The large cell moved about 95% of r²SCAN's levels and bindings by 0.09 eV or less, though it tends to move a layered host's further. Searching 61 defects again, with three times the random moves, found a lower state in HSE06 for 5 of them, by 0.2 to 0.5 eV, and at 7 of 183 stable charges.", "definitions": "The two parts are nearest neighbours of their kinds of site, and an interstitial lies beside its partner or on an atom beside it. A binding energy is the separate parts' energy less the pair's, so it's positive where they attract. At a fixed charge the parts share it in the cheapest way that their counted states allow, which may leave a hole (h⁺) or an electron (e⁻) to the crystal. At a given Fermi level each has its own stable charge, and electrons come and go at that level. A neutral defect is the lowest of its neutral state and its charged ones with their carriers given to the crystal, at the band's edge or self-trapped. Each charge has the lowest sites, shape and spin that were found for it, so a level may join states on unlike sites. Levels are thermodynamic. Stable charges, structures and unlabelled values are HSE06's. A level at or just beyond an edge is of a localised state, and may lie inside the real gap, above all where HSE06's is too narrow. Another functional's values are for the same charges, from its own valence band, and may lie outside its own gap. They're left out where no such state was obtained in it, or its lowest isn't counted. A state isn't counted if a carrier has over 30% of its weight spread on the far half of the atoms, so shallow, hydrogen-like levels are missing, and such a donor or acceptor shows as charged across the gap. Nor is one in which the host breaks down at an extreme charge, by joining its anions with more holes than the parts bring or by further atoms leaving their sites, though most that have a milder charge's shape do count, as do most pairs with v_O at +2. Such states weren't searched in full. A state's energy is its cell's less the perfect cell's, with its electrons exchanged at the valence band's top and no reservoir for its atoms. Its nearest atoms are in Å from its middle. An atom's moment is the spin in its share of the cell, which can be a neighbour's dangling bond's. A small v is a vacancy.", "notes_with_values_in_HSE06_unless_they_name_another_method": [], "band_gap_eV": {"HSE06": 1.14, "r2SCAN": 0.77}, "binding_energies": {"at_fixed_charge": [{"reaction": "Se_Si(0) + Cl_i(+1) → Se_Si–Cl_i(+1)", "binding_eV": {"HSE06": 1.57, "r2SCAN": 1.36, "r2SCAN_in_the_large_cell": 1.36}}, {"reaction": "Se_Si(0) + Cl_i(0) → Se_Si–Cl_i(0)", "binding_eV": {"HSE06": 1.57}}], "by_fermi_level_in_HSE06": [{"fermi_level": "the valence band's top", "reaction": "Se_Si(+2) + Cl_i(+1) + 2 e⁻ → Se_Si–Cl_i(+1)", "binding_eV": {"HSE06": 0.13}}, {"fermi_level": "mid-gap", "reaction": "Se_Si(+1) + Cl_i(+1) + e⁻ → Se_Si–Cl_i(+1)", "binding_eV": {"HSE06": 1.24}}, {"fermi_level": "the conduction band's bottom", "reaction": "Se_Si(0) + Cl_i(0) → Se_Si–Cl_i(0)", "binding_eV": {"HSE06": 1.57}}], "between_neutral_defects_in_HSE06": {"binding_eV": {"HSE06": 1.57}, "with_their_carriers_in_the_crystal": []}}, "stable_charges_in_HSE06": [1, 0], "charge_transition_levels": [{"transition": "(+1/0)", "above_valence_band_eV": {"HSE06": 1.08, "r2SCAN": 0.73, "r2SCAN_in_the_large_cell": 0.71}, "below_conduction_band_in_HSE06_eV": 0.07}], "parts_alone": {"Se_Si": {"stable_charges_in_HSE06": [2, 1, 0], "charge_transition_levels": [{"transition": "(+2/+1)", "above_valence_band_eV": {"HSE06": 0.54, "r2SCAN": 0.22, "r2SCAN_in_the_large_cell": 0.22}, "below_conduction_band_in_HSE06_eV": 0.61}, {"transition": "(+1/0)", "above_valence_band_eV": {"HSE06": 0.9, "r2SCAN": 0.58, "r2SCAN_in_the_large_cell": 0.57}, "below_conduction_band_in_HSE06_eV": 0.24}]}, "Cl_i": {"stable_charges_in_HSE06": [1, 0], "charge_transition_levels": [{"transition": "(+1/0)", "above_valence_band_eV": {"HSE06": 1.07}, "below_conduction_band_in_HSE06_eV": 0.07}]}}, "states": [{"method": "HSE06, with r²SCAN's change to the finer mesh in its energy", "charge": 3, "stable_for_fermi_levels_eV": null, "net_spin_μB": 0, "structure": "One Se lies 0.30 Å from a 4-fold site of Si, with 4 Si at 2.41 to 2.61 Å and 1 Cl at 2.96 Å. One Cl lies between the sites, with 2 Si at 2.12 to 2.17 Å. Those two atoms are 2.96 Å apart. Of the host's other atoms, these have drawn apart: Si–Si from 2.36 to 3.93 Å.", "energy_eV": {"HSE06": -5911.984}, "of_which_Kumagai_Oba_correction_eV": 1.15}, {"method": "HSE06, with r²SCAN's change to the finer mesh in its energy", "charge": 2, "stable_for_fermi_levels_eV": null, "net_spin_μB": 1, "structure": "One Si lies between the sites, with 1 Cl at 2.18 Å and 3 Si at 2.30 to 2.38 Å. One Cl lies between the sites, with 2 Si at 2.18 to 2.23 Å. One Se lies between the sites, with 4 Si at 2.36 to 3.01 Å. A 4-fold site of Si is empty, 1.05 Å from the Si, 1.23 Å from the Cl and 3.48 Å from the Se. A 4-fold site of Si is empty, 2.52 Å from the Si, 2.02 Å from the Cl and 1.13 Å from the Se. The two empty sites are 2.36 Å apart. Of the host's other atoms, these have drawn apart: Si–Si from 2.36 to 3.44 Å. Its largest moments, in μB, are 0.49 on Si.", "energy_eV": {"HSE06": -5912.177}, "of_which_Kumagai_Oba_correction_eV": 0.556}, {"method": "HSE06, with r²SCAN's change to the finer mesh in its energy", "charge": 1, "stable_for_fermi_levels_eV": [0.0, 1.08], "net_spin_μB": 0, "structure": "One Cl lies between the sites, with 1 Si at 2.06 Å. One Se lies between the sites, with 6 Si at 2.39 to 2.97 Å and 1 Cl at 2.69 Å. A 4-fold site of Si is empty, 1.24 Å from the Cl and 1.51 Å from the Se. Those two atoms are 2.69 Å apart.", "energy_eV": {"HSE06": -5912.691}, "of_which_Kumagai_Oba_correction_eV": 0.177, "nearest_atoms": ["Cl -0.87 0.42 0.88", "Se 0.88 -0.62 -0.88", "Si -1.83 1.97 1.83", "Si 1.53 1.59 -1.53", "Si -1.35 -1.34 -1.54", "Si 1.54 -1.34 1.36", "Si 2.86 0.18 -2.86", "Si -2.96 0.28 2.96", "Si 0.04 -2.67 -2.87", "Si 2.87 -2.66 -0.03"], "next_state_found": {"method": "HSE06, with r²SCAN's change to the finer mesh in its energy", "higher_by_eV": {"HSE06": 0.27}, "net_spin_μB": 0, "structure": "One Si lies between the sites, with 1 Se at 2.35 Å, 3 Si at 2.40 to 2.44 Å and 1 Cl at 2.73 Å. One Cl lies between the sites, with 1 Si at 2.09 Å. One Se lies between the sites, with 3 Si at 2.35 to 2.39 Å. A 4-fold site of Si is empty, 1.83 Å from the Si, 3.53 Å from the Cl and 1.03 Å from the Se. A 4-fold site of Si is empty, 1.43 Å from the Si, 1.32 Å from the Cl and 2.23 Å from the Se. The two empty sites are 2.36 Å apart."}}, {"method": "HSE06, with r²SCAN's change to the finer mesh in its energy", "charge": 0, "stable_for_fermi_levels_eV": [1.08, 1.14], "net_spin_μB": 1, "structure": "One Cl lies between the sites, with 1 Si at 2.06 Å. One Se lies between the sites, with 6 Si at 2.40 to 2.99 Å and 1 Cl at 2.68 Å. A 4-fold site of Si is empty, 1.27 Å from the Cl and 1.48 Å from the Se. Those two atoms are 2.68 Å apart. No atom near it has a moment of 0.1 μB.", "energy_eV": {"HSE06": -5911.614}, "of_which_Kumagai_Oba_correction_eV": 0, "nearest_atoms": ["Cl -0.88 -0.89 -0.39", "Se 0.88 0.88 0.59", "Si -1.82 -1.81 -1.97", "Si 1.55 1.55 -1.61", "Si -1.37 1.57 1.33", "Si 1.57 -1.36 1.33", "Si 2.86 2.86 -0.18", "Si -2.96 -2.95 -0.28", "Si 0.04 2.87 2.65", "Si 2.87 0.05 2.65"], "next_state_found": {"method": "HSE06", "higher_by_eV": {"HSE06": 0.24}, "net_spin_μB": 1, "structure": "One Si lies between the sites, with 1 Se at 2.35 Å, 3 Si at 2.39 to 2.44 Å and 1 Cl at 2.73 Å. One Cl lies between the sites, with 1 Si at 2.09 Å. One Se lies between the sites, with 3 Si at 2.35 to 2.40 Å. A 4-fold site of Si is empty, 1.82 Å from the Si, 3.53 Å from the Cl and 1.01 Å from the Se. A 4-fold site of Si is empty, 1.44 Å from the Si, 1.32 Å from the Cl and 2.24 Å from the Se. The two empty sites are 2.36 Å apart. No atom near it has a moment of 0.1 μB."}}, {"method": "HSE06, with r²SCAN's change to the finer mesh in its energy", "charge": -1, "stable_for_fermi_levels_eV": null, "net_spin_μB": 0, "structure": "One Si lies between the sites, with 3 Si at 2.30 to 2.32 Å. One Se lies between the sites, with 4 Si at 2.30 to 2.90 Å and 1 Cl at 2.81 Å. One Cl lies between the sites, with 1 Si at 2.09 Å. A 4-fold site of Si is empty, 1.01 Å from the Si, 2.64 Å from the Se and 2.13 Å from the Cl. A 4-fold site of Si is empty, 3.36 Å from the Si, 1.43 Å from the Se and 1.50 Å from the Cl. The two empty sites are 2.36 Å apart.", "energy_eV": {"HSE06": -5910.366}, "of_which_Kumagai_Oba_correction_eV": 0.016}], "search": {"charges_tried": [-3, -2, -1, 0, 1, 2, 3, 4, 5], "r2SCAN_relaxations_in_the_small_cell": 565, "r2SCAN_relaxations_in_the_main_cell": 46, "HSE06_relaxations": 19}, "host_crystal": {"lattice": "relaxed in r²SCAN", "primitive_cell_Å": ["0.0000 2.7221 -2.7221", "-2.7221 -2.7221 0.0000", "0.0000 2.7221 2.7221"], "atoms_Å": ["Si -2.0415 0.6805 -2.0416", "Si -0.6805 2.0416 2.0416"], "static_permittivity_in_r2SCAN_xx_yy_zz": [11.7, 11.7, 11.7], "supercells": {"small": {"atoms": 64, "nearest_image_Å": 10.9}, "main": {"atoms": 216, "nearest_image_Å": 16.3, "matrix": [[-3, -6, -3], [-3, 0, 3], [-3, 0, -3]], "k_point": [0.23, -0.23, -0.25]}, "large": {"atoms": 512, "nearest_image_Å": 21.8}}}, "run_times": ["search of many r²SCAN relaxations, four at a time, in the small cell, 13 runs (64 to 65 atoms): 533 to 1,413 s each on 16 vCPUs (AMD EPYC).", "r²SCAN relaxation, in the main cell, 47 runs: 70 to 600 s each on 8 vCPUs (AMD EPYC, Intel Xeon).", "HSE06 band edges, in the primitive cell (2 atoms): 7 s on 32 vCPUs (AMD EPYC).", "r²SCAN band edges, in the primitive cell, 2 runs (2 atoms): 6 to 14 s each on 32 vCPUs (AMD EPYC).", "HSE06 relaxation, in the main cell, 20 runs: 7 to 29 s each on one H100.", "r²SCAN single point, in the main cell on 2×2×2 k-points, 25 runs: 80 to 334 s each on 16 vCPUs (AMD EPYC).", "r²SCAN single point, in the main cell, 12 runs: 54 to 173 s each on 8 vCPUs (AMD EPYC, Intel Xeon).", "r²SCAN relaxation, in the large cell: 113 s on 32 vCPUs (AMD EPYC).", "r²SCAN relaxation, in the large cell, 3 runs: 10 to 19 s each on one H100."]}